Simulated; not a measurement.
{"material": "Hf₅Sn₃ on Cd₂SeTe(001)", "family": "metallic compounds on III–V and II–VI semiconductors", "design": {"semiconductor": "Cd2SeTe", "face": "(001)", "contact": "Hf5Sn3"}, "name": "Hf₅Sn₃ on Cd₂SeTe(001)", "semiconductor": "Cd2SeTe", "semiconductor_face": "(001)", "contact": "Hf5Sn3", "contact_structure": "relaxed from COD 1523285", "contact_space_group": "P6_3/mcm", "spin": "none, so any magnetic order is left out", "terminating_element": null, "segregated_element": null, "method": "Periodic cells of alternating semiconductor and contact, each with two interfaces and its own orientation of the contact, which takes the strain. The learned potential PET-MAD chose each cell's endings and arrangement. Our DFT code then relaxed all but the semiconductor's middle in r²SCAN (PAW, 480 eV). A barrier joins r²SCAN's Fermi level to the bulk's HSE06 band edges through the electrostatic potential in that middle, with spin–orbit coupling in the valence edge. It and the interface energy are means of the cell's two interfaces. The interface energy is against the bulk semiconductor and the strained contact, whose strain energy is the learned potential's, at the chemical potentials given, which are in the middle of any range that is left free, and against the pure element for any added atoms. That with no reservoir has each cell at the potentials that favour it least, of those that the two crystals allow with the difference between the two mixed elements held as given. A relaxation has settled once its forces are under 0.12 eV/Å and the next step promises under 0.03 eV, or once they are under 0.35 eV/Å and two steps have gained under 0.03 eV.", "check_against_measurements": {"summary": "This method failed its comparison with measurements on such contacts. Against 47 published barriers of cleanly laid contacts on III–V crystals, nearly all pure metals and two on an antimony-covered face, it was 0.30 eV off (root mean square), and 0.19 eV too low on average. The difference between two contacts on one crystal was 0.22 eV off, which is worse than the 0.17 eV of predicting none, though the difference between two semiconductors under one metal did beat that. These compounds, the ordered alloys and interface energies are unchecked. So these values are this method's, and aren't known to be a real contact's.", "properties": {}}, "notes": ["with one cell, the barrier is that of the arrangement found, and another search could give a different one", "every interface is clean and at 0 K; the search lets the outer 3 to 4 Å of each crystal mix, which for a reactive metal can take up most or all of the contact, as that may be only 11 Å thick", "the search is short and can miss the lowest arrangement, and the barriers have no image lowering or band bending", "the k-mesh is shifted to leave out the zone's centre, so states at a band's very edge aren't sampled; a negative barrier means that the Fermi level lies in the band, and its size is rough", "VASP supplied the band edges' small steps from the k-mesh to the true extrema, and the spin–orbit shift", "the two mixed elements' chemical potentials differ as the energies of formation of CdSe and CdTe do, or as nearly as the contact allows", "Cd₂SeTe is an ordered crystal, which stands for the alloy with equal parts", "a parent compound's calculated gap is 0.2 to 0.4 eV too narrow, so this crystal's is probably narrower than the real alloy's", "the comparison with measurements above has no II–VI crystal; in a separate one, electron barriers on ZnS, ZnTe and CdTe were nearly 0.4 eV too low"], "caution": "Some of these results are doubtful; see the notes after them.", "electron_barrier_eV": -0.24, "hole_barrier_eV": 1.33, "hse06_band_gap_eV": 1.1, "interface_energy_J_per_m2": 0.01, "interface_energy_with_no_reservoir_J_per_m2": 0.51, "values_are": "means over the cells", "cells_without_a_result": 0, "barrier_standard_error_eV": 0.14, "barrier_standard_error_is": "from the 0.14 eV by which such a contact's cells usually scatter", "chemical_potentials_against_the_elements_eV": {"Cd": -0.55, "Se": -0.95, "Te": -0.55, "Hf": -0.38, "Sn": -0.64}, "cells": [{"contact_face": "(11-21)", "contact_strains_percent": [0.4, -2.2], "area_angstrom2": 101.3, "formula": "Cd40Hf38Se25Sn19Te22", "electron_barrier_eV": -0.24, "hole_barrier_eV": 1.33, "interface_energy_J_per_m2": 0.01, "k_mesh": [4, 4, 1], "largest_force_eV_per_angstrom": 0.117, "relaxation_settled": true, "thickest_mixed_layer_angstrom": 0.9, "contact_atoms": 57, "contact_atoms_over_3.6_angstrom_from_the_semiconductors": 31, "structure_from_the_learned_potential": {"lattice_angstrom": [[-9.0, 4.501, 0.0], [-4.5, -9.002, 0.0], [-1.657, 0.909, 39.219]], "species": ["Sn", "Hf", "Sn", "Hf", "Sn", "Sn", "Hf", "Hf", "Hf", "Hf", "Hf", "Hf", "Hf", "Te", "Hf", "Se", "Sn", "Se", "Se", "Se", "Se", "Cd", "Cd", "Cd", "Cd", "Cd", "Te", "Te", "Te", "Te", "Te", "Cd", "Cd", "Cd", "Cd", "Cd", "Se", "Se", "Se", "Se", "Se", "Cd", "Cd", "Cd", "Cd", "Cd", "Te", "Te", "Te", "Te", "Te", "Cd", "Cd", "Cd", "Cd", "Cd", "Se", "Se", "Se", "Se", "Se", "Cd", "Cd", "Cd", "Cd", "Cd", "Te", "Te", "Te", "Te", "Te", "Cd", "Cd", "Cd", "Cd", "Cd", "Se", "Se", "Se", "Se", "Se", "Cd", "Cd", "Cd", "Cd", "Cd", "Te", "Te", "Te", "Te", "Te", "Cd", "Cd", "Cd", "Cd", "Cd", "Se", "Se", "Se", "Se", "Se", "Te", "Hf", "Hf", "Hf", "Hf", "Hf", "Hf", "Hf", "Hf", "Sn", "Sn", "Hf", "Hf", "Sn", "Sn", "Sn", "Sn", "Hf", "Hf", "Hf", "Hf", "Hf", "Hf", "Hf", "Hf", "Sn", "Sn", "Sn", "Hf", "Hf", "Sn", "Sn", "Sn", "Hf", "Hf", "Hf", "Hf", "Hf", "Hf", "Hf", "Hf", "Sn", "Sn"], "cartesian_positions_angstrom": [[-5.374, 2.492, -17.88], [-9.061, -3.697, -17.648], [-6.712, -5.476, -17.646], [-3.062, 0.698, -17.548], [-4.61, -1.848, -17.284], [-11.774, -2.49, -17.272], [-3.971, -4.535, -16.682], [-1.95, -2.038, -16.209], [-5.917, 0.415, -15.966], [-11.449, -5.069, -15.954], [-9.449, -0.993, -15.944], [-6.83, -3.042, -15.85], [-5.274, -7.47, -15.743], [-8.445, 1.619, -15.579], [-8.392, -6.083, -15.315], [-9.386, -3.597, -14.885], [-3.245, 0.111, -14.594], [-5.812, -5.081, -14.514], [-2.434, -4.365, -14.511], [-7.218, -1.084, -14.142], [-12.762, -4.014, -13.9], [-6.196, 2.275, -13.229], [-2.068, -1.967, -12.948], [-11.408, -2.062, -12.682], [-6.741, -7.146, -12.524], [-6.711, -2.3, -11.864], [-8.747, 2.217, -11.358], [-4.189, -2.279, -10.932], [-4.527, 2.264, -10.918], [-9.247, -2.296, -10.864], [-4.574, -6.675, -10.84], [-8.983, 4.347, -9.456], [-8.999, 0.172, -9.398], [-4.47, -0.004, -9.213], [-9.092, -4.555, -9.146], [-4.485, -4.459, -9.12], [-11.355, -4.521, -7.796], [-11.177, 0.016, -7.809], [-6.791, -4.479, -7.795], [-6.774, -0.005, -7.861], [-2.179, -0.017, -7.848], [-6.75, 2.25, -6.324], [-11.251, -2.25, -6.324], [-6.75, -6.751, -6.324], [-6.75, -2.25, -6.324], [-2.25, -2.25, -6.324], [-4.5, 2.25, -4.631], [-9.0, -2.25, -4.631], [-4.5, -6.751, -4.631], [-4.5, -2.25, -4.631], [-9.0, 2.25, -4.631], [-9.0, -4.501, -2.94], [-9.0, 0.0, -2.94], [-4.5, -4.501, -2.94], [-4.5, 0.0, -2.94], [0.0, 0.0, -2.94], [-11.251, -4.501, -1.47], [-11.251, 0.0, -1.47], [-6.75, -4.501, -1.47], [-6.75, 0.0, -1.47], [-2.25, 0.0, -1.47], [-6.75, 2.25, 0.0], [-11.251, -2.25, 0.0], [-6.75, -6.751, 0.0], [-6.75, -2.25, 0.0], [-2.25, -2.25, 0.0], [-4.5, 2.25, 1.693], [-9.0, -2.25, 1.693], [-4.5, -6.751, 1.693], [-4.5, -2.25, 1.693], [-9.0, 2.25, 1.693], [-9.0, -4.501, 3.384], [-9.0, 0.0, 3.384], [-4.5, -4.501, 3.384], [-4.5, 0.0, 3.384], [0.0, 0.0, 3.384], [-11.251, -4.501, 4.854], [-11.251, 0.0, 4.854], [-6.75, -4.501, 4.854], [-6.75, 0.0, 4.854], [-2.25, 0.0, 4.854], [-6.75, 2.25, 6.324], [-11.251, -2.25, 6.324], [-6.75, -6.751, 6.324], [-6.75, -2.25, 6.324], [-2.25, -2.25, 6.324], [-4.496, 2.124, 8.101], [-9.043, -2.051, 8.153], [-4.488, -6.715, 7.991], [-4.502, -2.235, 7.942], [-8.978, 1.981, 8.129], [-9.236, -4.479, 9.408], [-13.301, -4.615, 9.403], [-5.073, -4.459, 9.636], [-4.134, -0.128, 9.764], [-9.121, 0.002, 10.44], [-1.71, 0.613, 11.201], [-2.809, -2.674, 11.227], [-11.28, -5.482, 11.587], [-7.852, -4.282, 11.707], [-5.978, -0.764, 11.811], [-3.65, -6.047, 11.893], [-5.175, -3.391, 12.376], [-8.192, -1.869, 12.888], [-6.606, -6.379, 12.902], [-7.398, 1.357, 13.094], [-10.626, 0.38, 13.118], [-13.017, -4.223, 13.202], [-2.713, -0.868, 13.164], [-9.628, -4.935, 13.823], [-4.439, 1.359, 14.12], [-10.708, -2.387, 14.252], [-5.897, -1.171, 14.598], [-4.417, -5.696, 14.678], [-6.804, -3.958, 14.739], [-3.573, -2.931, 14.928], [-8.549, -0.117, 15.274], [-5.897, -8.134, 15.268], [-9.646, 2.562, 15.392], [-6.341, 1.863, 16.279], [-11.975, -3.87, 16.356], [-11.236, -0.503, 16.442], [-3.77, -0.414, 16.432], [-7.631, -6.036, 16.528], [-8.676, -2.85, 16.569], [-5.248, -3.46, 17.354], [-6.428, -0.891, 17.569], [-4.633, -6.216, 17.617], [-2.382, -2.499, 17.962], [-1.594, 0.306, 18.174], [-9.075, 0.214, 18.168], [-8.219, 3.03, 18.172], [-10.541, -2.249, 18.672], [-4.238, 1.403, 18.689], [-9.858, -4.999, 18.934], [-6.511, -5.679, 19.715], [-7.614, -2.505, 19.688], [-6.889, 0.966, 19.799], [-12.897, -3.534, 19.827], [-3.142, -4.503, 19.918], [-4.251, -1.355, 19.876], [-9.924, 2.469, 20.643], [-2.031, 0.607, 21.141], [-9.241, -0.311, 21.08]]}, "structure_relaxed_in_r2scan": {"lattice_angstrom": [[-9.0, 4.501, 0.0], [-4.5, -9.002, 0.0], [-1.674, 0.887, 39.246]], "species": ["Sn", "Hf", "Sn", "Hf", "Sn", "Sn", "Hf", "Hf", "Hf", "Hf", "Hf", "Hf", "Hf", "Te", "Hf", "Se", "Sn", "Se", "Se", "Se", "Se", "Cd", "Cd", "Cd", "Cd", "Cd", "Te", "Te", "Te", "Te", "Te", "Cd", "Cd", "Cd", "Cd", "Cd", "Se", "Se", "Se", "Se", "Se", "Cd", "Cd", "Cd", "Cd", "Cd", "Te", "Te", "Te", "Te", "Te", "Cd", "Cd", "Cd", "Cd", "Cd", "Se", "Se", "Se", "Se", "Se", "Cd", "Cd", "Cd", "Cd", "Cd", "Te", "Te", "Te", "Te", "Te", "Cd", "Cd", "Cd", "Cd", "Cd", "Se", "Se", "Se", "Se", "Se", "Cd", "Cd", "Cd", "Cd", "Cd", "Te", "Te", "Te", "Te", "Te", "Cd", "Cd", "Cd", "Cd", "Cd", "Se", "Se", "Se", "Se", "Se", "Te", "Hf", "Hf", "Hf", "Hf", "Hf", "Hf", "Hf", "Hf", "Sn", "Sn", "Hf", "Hf", "Sn", "Sn", "Sn", "Sn", "Hf", "Hf", "Hf", "Hf", "Hf", "Hf", "Hf", "Hf", "Sn", "Sn", "Sn", "Hf", "Hf", "Sn", "Sn", "Sn", "Hf", "Hf", "Hf", "Hf", "Hf", "Hf", "Hf", "Hf", "Sn", "Sn"], "cartesian_positions_angstrom": [[-5.363, 2.497, -17.881], [-9.068, -3.69, -17.623], [-6.719, -5.467, -17.706], [-3.045, 0.71, -17.572], [-4.596, -1.846, -17.274], [-11.774, -2.462, -17.26], [-4.009, -4.535, -16.657], [-1.926, -2.052, -16.261], [-5.904, 0.406, -15.965], [-11.476, -5.069, -15.962], [-9.455, -1.024, -15.956], [-6.823, -3.041, -15.868], [-5.267, -7.492, -15.759], [-8.448, 1.587, -15.525], [-8.342, -6.065, -15.322], [-9.379, -3.604, -14.853], [-3.25, 0.097, -14.633], [-5.802, -5.087, -14.512], [-2.429, -4.357, -14.507], [-7.195, -1.099, -14.121], [-12.756, -4.042, -13.874], [-6.159, 2.316, -13.286], [-2.044, -1.944, -12.997], [-11.412, -2.058, -12.71], [-6.725, -7.142, -12.573], [-6.721, -2.297, -11.836], [-8.769, 2.219, -11.3], [-4.183, -2.292, -10.911], [-4.528, 2.259, -10.914], [-9.26, -2.293, -10.826], [-4.57, -6.677, -10.806], [-8.987, 4.354, -9.438], [-9.004, 0.165, -9.379], [-4.473, -0.011, -9.216], [-9.096, -4.571, -9.144], [-4.495, -4.46, -9.109], [-11.354, -4.521, -7.764], [-11.185, 0.013, -7.774], [-6.799, -4.482, -7.763], [-6.773, -0.003, -7.827], [-2.187, -0.014, -7.815], [-6.75, 2.25, -6.324], [-11.251, -2.25, -6.324], [-6.75, -6.751, -6.324], [-6.75, -2.25, -6.324], [-2.25, -2.25, -6.324], [-4.5, 2.25, -4.631], [-9.0, -2.25, -4.631], [-4.5, -6.751, -4.631], [-4.5, -2.25, -4.631], [-9.0, 2.25, -4.631], [-9.0, -4.501, -2.94], [-9.0, 0.0, -2.94], [-4.5, -4.501, -2.94], [-4.5, 0.0, -2.94], [0.0, 0.0, -2.94], [-11.251, -4.501, -1.47], [-11.251, 0.0, -1.47], [-6.75, -4.501, -1.47], [-6.75, 0.0, -1.47], [-2.25, 0.0, -1.47], [-6.75, 2.25, 0.0], [-11.251, -2.25, 0.0], [-6.75, -6.751, 0.0], [-6.75, -2.25, 0.0], [-2.25, -2.25, 0.0], [-4.5, 2.25, 1.693], [-9.0, -2.25, 1.693], [-4.5, -6.751, 1.693], [-4.5, -2.25, 1.693], [-9.0, 2.25, 1.693], [-9.0, -4.501, 3.384], [-9.0, 0.0, 3.384], [-4.5, -4.501, 3.384], [-4.5, 0.0, 3.384], [0.0, 0.0, 3.384], [-11.251, -4.501, 4.854], [-11.251, 0.0, 4.854], [-6.75, -4.501, 4.854], [-6.75, 0.0, 4.854], [-2.25, 0.0, 4.854], [-6.75, 2.25, 6.324], [-11.251, -2.25, 6.324], [-6.75, -6.751, 6.324], [-6.75, -2.25, 6.324], [-2.25, -2.25, 6.324], [-4.507, 2.15, 8.058], [-9.022, -2.025, 8.1], [-4.483, -6.698, 7.981], [-4.484, -2.154, 7.862], [-8.98, 2.001, 8.13], [-9.128, -4.453, 9.393], [-13.36, -4.59, 9.464], [-5.154, -4.363, 9.579], [-4.155, -0.128, 9.752], [-9.148, -0.002, 10.461], [-1.886, 0.673, 11.124], [-2.787, -2.664, 11.234], [-11.315, -5.504, 11.587], [-7.82, -4.282, 11.724], [-5.982, -0.748, 11.79], [-3.767, -6.076, 11.901], [-5.154, -3.404, 12.318], [-8.22, -1.832, 12.902], [-6.641, -6.421, 12.986], [-7.384, 1.351, 13.113], [-10.623, 0.364, 13.13], [-12.975, -4.244, 13.279], [-2.659, -0.832, 13.195], [-9.596, -4.916, 13.804], [-4.468, 1.371, 14.18], [-10.713, -2.391, 14.253], [-5.903, -1.154, 14.596], [-4.408, -5.71, 14.722], [-6.782, -3.95, 14.739], [-3.59, -2.937, 14.906], [-8.551, -0.089, 15.286], [-5.876, -8.142, 15.309], [-9.672, 2.554, 15.512], [-6.363, 1.869, 16.348], [-11.932, -3.921, 16.367], [-11.238, -0.516, 16.442], [-3.776, -0.442, 16.411], [-7.602, -6.017, 16.557], [-8.683, -2.846, 16.556], [-5.258, -3.478, 17.327], [-6.436, -0.902, 17.576], [-4.624, -6.238, 17.65], [-2.418, -2.517, 18.003], [-1.603, 0.278, 18.196], [-9.081, 0.23, 18.168], [-8.225, 3.031, 18.253], [-10.541, -2.256, 18.696], [-4.247, 1.387, 18.685], [-9.888, -5.024, 18.944], [-6.525, -5.757, 19.742], [-7.573, -2.515, 19.696], [-6.888, 0.926, 19.84], [-12.906, -3.519, 19.885], [-3.215, -4.517, 19.927], [-4.304, -1.371, 19.873], [-9.967, 2.427, 20.716], [-2.045, 0.556, 21.162], [-9.264, -0.342, 21.077]]}}], "notes_on_the_results": {"notes": ["in cell 1 the two interfaces together are rich in the semiconductor's anions, as the search could choose among a face's endings and add atoms; a real contact with fewer to draw on could have another barrier", "at electron barriers under 0.14 eV the Fermi level is inside r²SCAN's own conduction band, whose electrons may hold the barrier up", "the search could add or remove atoms at the chemical potentials given, as if from a reservoir, and the interface energy includes what that gained; had the two crystals been their only source, with pure elements left over or the alloy's proportions shifted, the same cells would give 0.51 J/m², or less if those elements reacted in turn", "along (001) this ordered alloy is a stack of pure planes, and the search tried only three of each face's four endings, so which parent compound's layer meets the contact, and a surplus of up to a plane, may come from that limit or from only a slight preference"]}, "run_times": ["structure search with the learned potential PET-MAD (144 atoms): 1,131 s on 16 vCPUs (AMD EPYC).", "r²SCAN relaxation in our DFT code (144 atoms): 331 s on 16 vCPUs (AMD EPYC).", "r²SCAN single point in our DFT code (144 atoms): 942 s on 60 vCPUs (AMD EPYC)."]}